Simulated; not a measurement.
{"formula": "SrAgInF6", "space_group": "P4_2nm", "property": "Bader charges", "method": {"name": "r²SCAN, with Bader's analysis of the density", "program": "our DFT code", "known_error": "In our tests on over 100 crystals, our DFT code's and VASP's mean charges of an element differed by 0.01 e in the median, and by about 0.3 e at most, in perchlorates, where our DFT code's match a calculation with all the electrons."}, "notes": ["A Bader charge is not an oxidation state: in a salt it's usually smaller, and in an alloy it also counts how the atoms share the space.", "Our own script averages the atoms' charges, and gives any maximum of the density on a bond between two like atoms of a non-metal or metalloid to those atoms.", "The remaining notes are on the crystal's structure and ground state.", "r²SCAN puts Cu's and Ag's filled d levels too high, so such a compound's gap is typically 1 to 2 eV too narrow, and can close."], "values": {"mean_charges_e": {"Ag": 0.8, "Sr": 1.74, "In": 2.2, "F": -0.79}, "mean_basin_volumes_Å3": {"Ag": 21.2, "Sr": 17.7, "In": 11.3, "F": 17.0}}, "structure": {"cell": {"a": 5.316, "c": 10.843}, "sites": [["Ag", "2a", 0, 0, 0], ["Sr", "2a", 0, 0, 0.3296], ["In", "2a", 0, 0, 0.6644], ["F", "4c", 0.1816, 0.1816, 0.518], ["F", "4c", 0.1846, 0.1846, 0.8078], ["F", "4c", 0.2235, 0.2235, 0.1696]], "relaxed_in": "r²SCAN", "starting_structure": "a calculated one from the Alexandria database"}, "ground_state": {"method": "r²SCAN", "program": "our DFT code", "energy_above_hull_meV_per_atom": 66, "magnetic_order": "none"}, "run_times": {"this_property": ["Our DFT code, r²SCAN single point with Bader charges (18 atoms, 128 k-points): 25 s on 4 vCPUs (AMD EPYC)."]}}